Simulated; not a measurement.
{"formula": "C4H4N2S2", "space_group": "P2_1/c", "property": "band gap under pressure", "method": {"name": "r²SCAN+rVV10, from cells of slightly less and more volume with the shape and atoms relaxed, at 0 K", "program": "dft", "known_error": "In our tests of r²SCAN on nine mostly stiff crystals without moments, the gap's dE/d ln V was on average 1.0 eV from the measured one and its dE/dP 7 meV per GPa, though a soft crystal's error per GPa can be many times that."}, "notes": ["Its molecules, chains or layers are only weakly bound to one another, so the modulus, and any slope per GPa, is rough.", "The remaining notes are on the crystal's structure and ground state.", "In a crystal of molecules, the gap in r²SCAN+rVV10 was typically 35 to 45% narrower than by G₀W₀ in our tests."], "values": {"gap_slope_with_pressure_meV_per_GPa": -135, "gap_slope_with_log_volume_eV": 1.73, "least_direct_gap_slope_with_log_volume_eV": 1.38, "hydrostatic_bulk_modulus_GPa": 12.9}, "structure": {"cell": {"a": 4.195, "b": 14.577, "c": 9.637, "beta": 100.91}, "sites": [["C", "4e", 0.005, 0.1222, 0.3371], ["C", "4e", 0.0635, 0.1944, 0.2461], ["C", "4e", 0.2193, 0.1752, 0.1383], ["C", "4e", 0.2665, 0.0164, 0.1981], ["H", "4e", 0.0157, 0.7367, 0.7367], ["H", "4e", 0.0843, 0.5165, 0.873], ["H", "4e", 0.2732, 0.2267, 0.065], ["H", "4e", 0.4255, 0.077, 0.0299], ["N", "4e", 0.1075, 0.0366, 0.3044], ["N", "4e", 0.3183, 0.0887, 0.1165], ["S", "4e", 0.1776, 0.6358, 0.0244], ["S", "4e", 0.3886, 0.5904, 0.6706]], "relaxed_in": "r²SCAN+rVV10", "starting_structure": "a measured one from the Crystallography Open Database"}, "ground_state": {"method": "r²SCAN+rVV10", "program": "dft", "energy_above_hull_meV_per_atom": 154, "band_gap_eV": 2.54, "magnetic_order": "none"}, "notes_on_the_results": {"notes": ["With 2% less and more volume (steps of 0.02 in ln V), and the shape and atoms relaxed, the pressure changes by +0.28 and −0.24 GPa, which is a bulk modulus of 12.9 GPa. Each 1% of volume changes a by 0.63%, b by 0.24% and c by 0.10%, and the angles too.", "The r²SCAN+rVV10 gap changes by −36 meV when squeezed and by +34 meV when stretched, so dE/d ln V is 1.73 eV and dE/dP is −134.9 meV per GPa.", "The least direct gap changes by −29 meV when squeezed and by +27 meV when stretched, so its dE/d ln V is 1.38 eV and its dE/dP is −107.4 meV per GPa."]}, "run_times": {"this_property": ["r²SCAN+rVV10 relaxation in a fixed cell, 9 runs (48 atoms, 72 k-points): from 27 s (2 steps) to 94 s (7 steps) on 16 vCPUs (Intel Xeon), summing to 7.8 min.", "r²SCAN+rVV10 single point with band energies, 3 runs (48 atoms, 16 k-points, bands at 57 k-points): 21 to 29 s each on 16 vCPUs (Intel Xeon), summing to 79 s.", "Together these used 2.4 vCPU-hours."]}}